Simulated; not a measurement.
{"formula": "Ga2Te3", "space_group": "P2_1/c", "property": "relaxed structure and formation energy", "method": {"name": "r²SCAN+rVV10", "program": "dft", "known_error": "On layered crystals in our tests, it missed measured formation enthalpies by 0.08 eV per atom and volumes by 1.9% on average. Its competing phases and elements may have used any of our builds. Put on one zero, their energies agreed within 0.13 meV per atom in nine of ten, but about one magnetic run in fifty ended in another state."}, "notes": ["A learned potential took the relaxation's first steps, and DFT finished it. No distortion of lower symmetry was looked for, except any that an order of spins or orbitals brings, so the crystal may be unstable against one.", "The values with spin–orbit coupling rest on a further run, with no atom moved. All the others leave it out.", "The hull is built from a list of measured and predicted phases of these elements, in the same method. Most of those were relaxed by a learned potential and then loosely by DFT, which in a few left the potential's cell as it was.", "A label such as Ga1 counts that element's sites, in the structure's order.", "The formation energy is relative to α-Ga and trigonal Te.", "Without spin–orbit coupling, a narrow gap in r²SCAN+rVV10 of a compound of Sb, Te, Hg or Tl can be too wide as well as too narrow.", "With spin–orbit coupling a gap in r²SCAN+rVV10 is usually too narrow, so it needn't be nearer the real one than the gap without."], "caution": "Some of these results are doubtful; see the notes after them.", "structure": {"cell": {"a": 7.181, "b": 12.761, "c": 14.29, "beta": 89.54}, "sites": [["Ga", "4e", 0.0705, 0.0594, 0.3204], ["Ga", "4e", 0.0838, 0.7437, 0.3165], ["Ga", "4e", 0.4178, 0.0967, 0.6896], ["Ga", "4e", 0.4307, 0.0896, 0.1729], ["Te", "4e", 0.0732, 0.0635, 0.1317], ["Te", "4e", 0.0866, 0.7359, 0.1374], ["Te", "4e", 0.0942, 0.1013, 0.5978], ["Te", "4e", 0.4092, 0.7469, 0.9051], ["Te", "4e", 0.406, 0.0854, 0.8689], ["Te", "4e", 0.4281, 0.0843, 0.3615]], "relaxed_in": "r²SCAN+rVV10", "before_relaxation": {"source": "a guess, made by putting other elements into another crystal's structure, and relaxing or resizing it with learned potentials", "space_group": "P2_1/c", "cell": {"a": 7.183, "b": 12.968, "c": 14.922, "beta": 90.2}, "sites": [["Ga", "4e", 0.0684, 0.067, 0.3189], ["Ga", "4e", 0.0839, 0.75, 0.3094], ["Ga", "4e", 0.4205, 0.0933, 0.6937], ["Ga", "4e", 0.4289, 0.0913, 0.1769], ["Te", "4e", 0.0678, 0.0715, 0.1377], ["Te", "4e", 0.0849, 0.7404, 0.1372], ["Te", "4e", 0.0921, 0.0963, 0.6075], ["Te", "4e", 0.4111, 0.7447, 0.8954], ["Te", "4e", 0.4163, 0.0824, 0.8661], ["Te", "4e", 0.4293, 0.0858, 0.3581]]}}, "values": {"formation_energy_eV_per_atom": -0.365, "energy_above_hull_meV_per_atom": 17, "cohesive_energy_eV_per_atom": 3.08, "band_gap_eV": 1.13, "gap_is_direct": false, "least_direct_gap_eV": 1.19, "density_g_per_cm3": 5.3, "volume_Å3_per_atom": 32.74, "magnetic_order": "none", "formation_energy_with_spin_orbit_eV_per_atom": -0.358, "band_gap_with_spin_orbit_eV": 1.0, "least_direct_gap_with_spin_orbit_eV": 1.06, "dimensions_of_bonding": 2, "is_polar": false, "nearest_neighbours_Å": {"Ga–Te": 2.56}, "neighbours": {"Ga1, Ga2, Ga3 and Ga4": "4 Te at 2.56 to 2.70 Å [GaTe₄ tetrahedron, angles 98 to 124°]", "Te1, Te3, Te4 and Te6": "3 Ga at 2.63 to 2.70 Å", "Te2 and Te5": "2 Ga at 2.56 to 2.59 Å (79° apart)"}, "shortest_distances_of_other_pairs_Å": {"Ga–Ga": 3.26}, "lowest_mixture_of_other_formulas": [{"formula": "Ga7Te10", "space_group": "R32", "share_of_atoms": 0.907, "formation_energy_eV_per_atom": -0.388, "structure_is_from": "the Materials Project"}, {"formula": "Ga2Te5", "space_group": "I4/m", "share_of_atoms": 0.093, "formation_energy_eV_per_atom": -0.288, "structure_is_from": "the Materials Project"}], "energy_above_that_mixture_meV_per_atom": 13}, "measured": ["Measured on Ga2Te3 (F-43m): band gap 1.1 eV (298 K).", "Measured on Ga2Te3 (sphalerite type, F-43m): band gap 1.1 eV.", "Measured on Ga2Te3 (F-43m): cohesive energy 3.04 eV per atom (heats of formation).", "Measured on Ga2Te3 (zinc blende, F-43m): density 5.57 g/cm³.", "Measured on Ga2Te3 (α, F-43m): density 5.57 g/cm³ (300 K).", "Measured on Ga2Te3 (F-43m): formation enthalpy -199 kJ/mol (298 K, calorimetry).", "Measured on Ga2Te3 (α, F-43m): formation enthalpy -239 kJ/mol.", "Measured on Ga2Te3 (F-43m): formation enthalpy -199 kJ/mol, or -0.4125 eV/atom (298 K, calorimetry)."], "notes_on_the_results": {"notes": ["Through their 4 Te, Ga1 and Ga4 each share edges with 2 Ga, and corners with 3 Ga (Ga–Te–Ga 98 to 104°). Through their 4 Te, Ga2 and Ga3 each share an edge with 1 Ga, and corners with 5 Ga (Ga–Te–Ga 98 to 104°).", "The strongest bonds, judged by their lengths, form layers, and the shortest contact between those is Te–Te at 4.00 Å.", "The crystal lies 17 meV per atom above another structure of this formula, one from the Materials Project in space group Cc. That structure has a formation energy of −0.382 eV per atom and 31.3 Å³ per atom, and is listed with 10 atoms in its primitive cell. On its own mesh of k-points, that structure's gap is 1.0 eV in r²SCAN+rVV10 (a full calculation, which looks between those k-points, may find it up to 1 eV narrower, or closed).", "The relaxed crystal is itself among the listed phases, one built by analogy with a form of Al₂Te₃.", "No moments survive from a start with parallel spins.", "The band gap is indirect, from Γ to a point near k = (0.33, 0, 0.33). The least direct gap lies at Γ. Here k is in the reciprocal axes of the conventional cell.", "Its band edges weren't searched for again with spin–orbit coupling, so its gap with that may be too wide."]}, "run_times": {"relaxation_and_ground_state": ["The learned potential PET-MAD, first guess at the structure, which DFT may not use (40 atoms): 17 s on 4 vCPUs (Intel Xeon).", "r²SCAN+rVV10 single point (40 atoms, 8 k-points, spin-polarised): 30 s on 16 vCPUs (AMD EPYC).", "r²SCAN+rVV10 single point (40 atoms, 4 k-points): 31 s on 4 vCPUs (AMD EPYC).", "r²SCAN+rVV10 relaxation, 2 runs (40 atoms): 35 s (45 k-points, 2 steps) and 52 s (8 k-points, 8 steps) on 16 vCPUs (AMD EPYC).", "r²SCAN+rVV10 single point with band energies, 2 runs (40 atoms, 8 k-points): 27 s (bands at 15 k-points) and 73 s (bands at 57 k-points) on 16 vCPUs (AMD EPYC).", "r²SCAN+rVV10+SOC single point with band energies (40 atoms, 4 k-points, bands at 10 k-points): 66 s on 16 vCPUs (AMD EPYC).", "Together these used 79 vCPU-minutes."]}}